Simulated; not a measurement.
{"formula": "LiNbPt6", "space_group": "P4/mmm", "property": "electric field gradients and quadrupole couplings", "method": {"name": "r²SCAN", "program": "our DFT code", "known_error": "In our tests on 74 crystals, 83 quadrupole couplings of various elements lay typically 10% from the measured ones, and within 25% four times in five, though small ones can be far off."}, "notes": ["The gradients are for atoms at rest. Vzz is the tensor's principal value of largest size. A coupling is the size of eQVzz/h, for the isotope's tabulated quadrupole moment Q (Stone, IAEA, INDC(NDS)-0833, 2021). A site's number counts its element's sites in the structure's order. The gradients are calculated with harder PAW data than usual, which can change the gradients at elements other than Pt by about a tenth.", "Spin–orbit coupling is left out, which can move the gradients at and beside Pt. In our tests it moved some heavy elements' by next to nothing, and Bi's in Bi₂Se₃ by over half."], "caution": "Some of these results are doubtful; see the notes after them.", "values": {"sites": {"Li": {"Vzz_1e21_V_per_m2": 0.04, "asymmetry": 0.0, "isotope": "7Li", "quadrupole_coupling_size_MHz": 0.043, "highest_NQR_line_MHz": 0.022}, "Nb": {"Vzz_1e21_V_per_m2": -0.51, "asymmetry": 0.0, "isotope": "93Nb", "quadrupole_coupling_size_MHz": 3.91, "highest_NQR_line_MHz": 0.651}}}, "structure": {"cell": {"a": 3.935, "c": 7.719}, "sites": [["Li", "1a", 0, 0, 0], ["Nb", "1b", 0, 0, 0.5], ["Pt", "1c", 0.5, 0.5, 0], ["Pt", "1d", 0.5, 0.5, 0.5], ["Pt", "4i", 0, 0.5, 0.2481]], "relaxed_in": "r²SCAN", "starting_structure": "a calculated one from the Alexandria database"}, "ground_state": {"method": "r²SCAN", "program": "our DFT code", "energy_above_hull_meV_per_atom": 23, "magnetic_order": "none"}, "notes_on_the_results": {"notes": ["At Pt1, a coarser mesh of k-points changes the gradient by 5%.", "By Löwdin's projections, Pt1's d orbitals hold 9.00 electrons, and dxy + dx²−y² − (dxz + dyz)/2 − dz² is +0.16, with z along the axis of Vzz; Pt2's d orbitals hold 8.91 electrons, and dxy + dx²−y² − (dxz + dyz)/2 − dz² is −0.03, with z along the axis of Vzz; Pt3's d orbitals hold 8.94 electrons, and dxy + dx²−y² − (dxz + dyz)/2 − dz² is +0.05, with z along the axis of Vzz. These counts move charge from anions to cations, so they compare only between sites with like neighbours, and to about 0.03 electron. A positive imbalance makes Vzz more positive, but uneven p orbitals, which aren't counted, often outweigh it.", "The gradient at Pt1, Pt2 and Pt3 is what is left of large parts that cancel. In our repeats of gradients over 0.3 × 10²¹ V/m² that passed our other checks, our DFT code's and VASP's sizes differed by over a quarter at 3 of 36 sites of Pd and 12 of 55 of Pt.", "At Li and Nb, a coarser mesh of k-points may change the gradient by up to a quarter, or by 0.04 × 10²¹ V/m² where it is small.", "The remaining notes are on the crystal's structure and ground state.", "The crystal lies 23 meV per atom above another structure of this formula, one built by analogy with a form of LiPaPt₆, in space group P4/mmm too but with its atoms arranged differently."]}, "run_times": {"this_property": ["Our DFT code, r²SCAN single point with electric field gradients (8 atoms, 3,150 k-points, 800 eV cutoff): 34 s on 16 vCPUs (Intel Xeon).", "Our DFT code, r²SCAN single point with electric field gradients (8 atoms, 1,536 k-points, 800 eV cutoff): 49 s on 4 vCPUs (Intel Xeon).", "Our DFT code, r²SCAN single point (8 atoms, 810 k-points): 24 s on 4 vCPUs (Intel Xeon).", "Together these used 14 vCPU-minutes."]}}